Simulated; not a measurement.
{"formula": "Sr2Co2O5", "space_group": "Ima2", "property": "relaxed structure and formation energy", "method": {"name": "r²SCAN+U (U = 2.3 eV on Co)", "program": "dft", "known_error": "On oxides and halides with a U in our tests, it missed measured formation enthalpies by 0.03 eV per atom and volumes by 1% on average. Its competing phases and elements may have used one too. Put on one zero, their energies agreed within 0.13 meV per atom in nine of ten, but about one magnetic run in fifty ended in another state."}, "notes": ["A learned potential took the relaxation's first steps, and DFT finished it. No distortion of lower symmetry was looked for, except any that an order of spins or orbitals brings, so the crystal may be unstable against one.", "The hull is built from a list of measured and predicted phases of these elements, in the same method. Most of those were relaxed by a learned potential and then loosely by DFT, which in a few left the potential's cell as it was.", "The energies of the metals with a U, and of O₂, F₂ and Cl₂, each have a shift that is fitted to measured formation enthalpies.", "The states at the Fermi level are averaged over about 0.1 eV.", "A label such as Co1 counts that element's sites, in the structure's order.", "The formation energy is relative to fcc Sr (ferromagnetic in r²SCAN, unlike the real metal; the moments lower that metal by about 8 meV per Sr atom), Co's fitted energy and O₂'s fitted energy.", "A real form can lie above another if it is made at high pressure or temperature. DFT can also misrank two forms, as r²SCAN puts rutile above anatase, and hcp Co above bcc.", "r²SCAN+U can choose the wrong magnetic order, or give one to a crystal that really has none."], "caution": "Some of these results are doubtful; see the notes after them.", "values": {"formation_energy_eV_per_atom": -2.081, "energy_above_hull_meV_per_atom": 28, "band_gap_eV": 0.0, "states_at_fermi_level_per_eV_per_atom": 0.31, "unenhanced_sommerfeld_coefficient_mJ_per_K2_per_mol_of_atoms": 0.74, "density_g_per_cm3": 5.24, "volume_Å3_per_atom": 13.13, "magnetic_order": "ferrimagnetic", "kind_of_order_is_decided_in_this_method": false, "net_moment_μB_per_formula_unit": 1.59, "dimensions_of_bonding": 3, "is_polar": true, "nearest_neighbours_Å": {"Co–O": 1.81, "Sr–O": 2.43}, "neighbours": {"Sr": "9 O at 2.43 to 3.01 Å", "Co1": "6 O (4 at 1.92 and 2 at 2.32 Å) [CoO₆ octahedron, uneven bonds]", "Co2": "4 O (2 at 1.81, 1 at 1.91 and 1 at 1.93 Å) [CoO₄, with angles of 101, 102, 105 and 143°]", "O1": "2 Co at 1.91 and 1.93 Å (123° apart) and 2 Sr at 2.43 Å", "O2": "2 Co at 1.92 Å (176° apart) and 4 Sr (2 at 2.59 and 2 at 2.63 Å)", "O3": "2 Co at 1.81 and 2.32 Å (157° apart) and 4 Sr at 2.57 to 3.01 Å"}, "shortest_distances_of_other_pairs_Å": {"Sr–Co": 3.2, "Co–Co": 3.38, "Sr–Sr": 3.54}, "lowest_mixture_of_other_formulas": [{"formula": "Sr3Co2O6", "space_group": "R-3c", "share_of_atoms": 0.611, "formation_energy_eV_per_atom": -2.286, "structure_is_from": "the Materials Project"}, {"formula": "SrCo2O4", "space_group": "Pmmn", "share_of_atoms": 0.389, "formation_energy_eV_per_atom": -1.83, "structure_is_by_analogy": true}], "energy_above_that_mixture_meV_per_atom": 28}, "measured": ["Measured at an unlisted temperature: a = 15.778 Å, b = 5.574 Å and c = 5.470 Å (Solid State Sciences 10, 1924, 2008; COD 1528661). The relaxed volume is 1.7% smaller. In the measured cell, the relaxed fractional coordinates put every atom within 0.12 Å of its measured place.", "The measured magnetic order is antiferromagnetic, in a G-type pattern, at 10 K, by neutron diffraction, on a powder (Muñoz et al., Physical Review B, 2008).", "The measured ordered moment of its Co atoms is 3.12 ± 0.13 μB, the larger of two, on the octahedral site, at 10 K, by neutron diffraction, on a powder (Muñoz et al., Physical Review B, 2008).", "The measured Néel temperature is 537 K, by differential scanning calorimetry, on a polycrystal (Muñoz et al., Physical Review B, 2008).", "A real order can be non-collinear, or repeat over a longer distance than any of the few arrangements that are calculated.", "An ordered moment that is measured by neutrons includes the orbital part, and in an antiferromagnet is lowered by zero-point fluctuations of the spins, while a calculated one is the spin within a sphere.", "Measured: volume 13.36 Å³/atom (diffraction)."], "structure": {"cell": {"a": 16.098, "b": 5.471, "c": 5.367}, "sites": [["Sr", "8c", 0.1098, 0.0094, 0], ["Co", "4a", 0, 0, 0.4979], ["Co", "4b", 0.25, 0.5624, 0.0355], ["O", "4b", 0.25, 0.6185, 0.3901], ["O", "8c", 0.0043, 0.7486, 0.2494], ["O", "8c", 0.1436, 0.0312, 0.4877]], "relaxed_in": "r²SCAN+U (U = 2.3 eV on Co)", "before_relaxation": {"source": "a measured one from the Crystallography Open Database", "space_group": "Ima2", "cell": {"a": 15.778, "b": 5.574, "c": 5.47}, "sites": [["Sr", "8c", 0.1116, 0.0102, 0], ["Co", "4a", 0, 0, 0.496], ["Co", "4b", 0.25, 0.563, 0.02], ["O", "4b", 0.25, 0.6284, 0.372], ["O", "8c", 0.0055, 0.7456, 0.249], ["O", "8c", 0.1425, 0.0376, 0.504]]}}, "notes_on_the_results": {"notes": ["Through its 9 O, Sr shares faces with 5 Sr and 4 Co, edges with 2 Co, and corners with 9 Sr and 2 Co. Through its 6 O, Co1 shares faces with 8 Sr, and corners with 6 Co (Co–O–Co 157 to 176°). Through its 4 O, Co2 shares edges with 4 Sr, and corners with 4 Sr and 4 Co (Co–O–Co 123 to 157°).", "Another structure of this formula, one from the Materials Project in space group Pnma, lies 26 meV per atom below the crystal. That structure has a formation energy of −2.108 eV per atom and 13.3 Å³ per atom, and is listed with 36 atoms in its primitive cell. On its own mesh of k-points, that structure's gap is 1.4 eV in r²SCAN+U (a full calculation may find another magnetic order, and a gap that differs by about 1 eV). The Materials Project or the COD lists a sample in that space group.", "The relaxed crystal is itself among the listed phases, and the Materials Project or the COD lists a sample in its space group.", "The magnetic order is undecided, since the lowest states are too close to rank with confidence.", "Occupations of the d shells' natural orbitals, out of 1 for each spin, with U = 2.3 eV on Co: Co1, majority 1.00 × 3, 0.97, 0.71 and minority 0.99, 0.98, 0.26, 0.14, 0.13; Co2, majority 1.00 × 2, 0.99 × 2, 0.95 and minority 0.99, 0.39, 0.28, 0.23, 0.20.", "The electrons with a U may settle in several states, and this is the lowest that a search found in this cell.", "The crystal comes out as a metal with its U, which suits insulators: a U favours moments, and an order of charges or orbitals that would open a gap can be missed."]}, "run_times": {"relaxation_and_ground_state": ["r²SCAN+U single point, 6 runs (18 atoms): from 12 s (24 k-points, spin-polarised, light settings) to 66 s (36 k-points, spin-polarised) on 4 vCPUs, summing to 3.5 min.", "r²SCAN+U single point, 11 runs (spin-polarised): from 17 s (18 atoms, 144 k-points, light settings) to 81 s (18 atoms, 400 k-points) on 16 vCPUs (AMD EPYC), summing to 6.8 min.", "r²SCAN+U search for the lowest filling of the orbitals, 2 runs (18 atoms, 9 k-points, spin-polarised, light settings): 32 s to 3.3 min each on 4 vCPUs (Intel Xeon).", "r²SCAN+U relaxation, 3 runs (18 atoms, 147 k-points, spin-polarised): from 39 s (5 steps) to 71 s (9 steps) on 16 vCPUs (AMD EPYC), summing to 2.6 min.", "r²SCAN+U single point, 3 runs (spin-polarised, light settings): from 44 s (36 atoms, 72 k-points) to 58 s (18 atoms, 144 k-points) on 16 vCPUs (AMD EPYC), summing to 2.5 min.", "r²SCAN+U single point with band energies, 2 runs (18 atoms, 392 k-points, spin-polarised): 37 s (bands at 20 k-points) and 56 s (bands at 169 k-points) on 16 vCPUs (AMD EPYC).", "Together these used 4.1 vCPU-hours."]}}